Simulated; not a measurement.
{"material": "amorphous SiO₂/largely crystalline HfO₂ with an oxide layer of 50% Po and 50% Ti", "family": "dipole layers between amorphous silica and largely crystalline hafnia", "design": {"dopant": "Po", "codopant": "Ti", "share": 50}, "added_cations_1e14_per_cm2": {"Po": 3.63, "Ti": 3.63}, "method": "Learned potentials made this structure. NEP89 quenched the two films, and PET-MAD relaxed them, and then, with every mass set to 25 u, melted the middle of the stack at 5000 K, held it at 3200 K for 4.5 ps, cooled it to 1400 K in 9 ps and then to 100 K, and relaxed it. r²SCAN at 500 eV (PAW, Γ point, dipole correction) then relaxed it for up to 12 steps, towards 0.12 eV/Å. Atoms tagged 0 stayed where the potentials put them, and those tagged 2 moved as one body. The undoped stacks' and crystalline oxides' values were calculated beforehand in the DFT code, with the same PAW files. A threshold shift is the vacuum step of a blank, which is the same stack with a layer of HfO₂, less this stack's.", "check_against_measurements": "This method missed its check: for six elements, differences between mean shifts were 0.32 V off, where 0.25 was allowed and predicting no change gives 0.44. That supports a large change's direction, and not its size. The other quantities are unchecked. No measured shift was compared for Po. Measured with Ti alone, in other stacks: about +0.25 V for 1 nm of its oxide (Maeng et al., Applied Physics Letters 96, 082905, 2010).", "limits": "There is no silicon channel, gate metal or fixed charge, and the layer was put at the interface by hand. The potentials have no explicit long-range electrostatics. PET-MAD's energies favour large dipoles more than r²SCAN's do, so it probably exaggerates differences between layers. The slab's free faces can set its gap. The melt's height is fixed by an assumed volume for each oxide, which the added thickness mostly repeats.", "note": "This is one small glass. Its step scatters from glass to glass by 0.6 to 1.2 V, depending on the layer, so only the mean of many is a prediction. A state's shares are as the DFT code divides it among the atoms, and another division would give other shares.", "zero_of_the_shifts": "The blank only adds HfO₂ to HfO₂, which should shift nothing, yet its vacuum step lies 0.26 ± 0.05 V from that of the stack with no layer, for an unknown cause. So the zero of these shifts is unsure by about that much, and those from the blank were mostly more negative than the measured ones.", "threshold_shift_of_all_cells_V": {"mean": -0.823, "standard_error": 0.069, "cells": 125, "mean_from_the_stack_with_no_layer": -0.55}, "r2SCAN": {"vacuum_step_hafnia_less_silica_eV": -1.43, "slab_gap_eV": 3.182, "highest_filled_state_shares": {"O": 0.89, "Si": 0.01, "Hf": 0.02, "Ti": 0.02, "Po": 0.06}, "lowest_empty_state_shares": {"O": 0.3, "Si": 0.01, "Hf": 0.03, "Ti": 0.49, "Po": 0.17}, "threshold_shift_V": -0.114, "largest_force_left_eV_per_angstrom": 0.101, "dopants": {"Po": {"effective_coordination_number": 3.57, "oxygen_bond_angstrom": 2.082, "share_of_its_oxygens_on_Si": 0.36, "share_of_its_oxygens_on_Hf": 0.64}, "Ti": {"effective_coordination_number": 4.52, "oxygen_bond_angstrom": 1.876, "share_of_its_oxygens_on_Si": 0.41, "share_of_its_oxygens_on_Hf": 0.59}}, "Si_O_Si_bridges": 41, "oxygens_on_one_Si": 14, "O_O_bonds": 0}, "structure_from_the_learned_potentials": {"cell_angstrom": [10.5, 10.5, 29.0], "elements": "O Si Si Si O O O Si O O O O O O O Si O O Si Si O O Si O O Si O O Si O Si O Si O Si O O O Si O O O O O Si Si O O O Si O O O O Si O O Si O O O O O Si O Si O Si Si Si O O O O O Hf O Hf O O Hf Hf Hf Hf Hf O O O Hf O O O O Hf O Hf O O O O O O O O O O O O O Hf O Hf Hf O Hf Hf O O O O Hf Hf O O O Hf O O Hf O Hf Hf Hf O O O Hf O O O O Hf O O Ti Po O O O Po O O O O Ti O Po O O O O O Ti Po O O O Ti", "tags": "111010100110101011000100100011101000011111101111011010101000010100111010111121111111212121222221221212221222122122211111211122211122221122122121111111111111111111111111", "positions_angstrom": [[2.367, 7.984, 13.499], [7.229, 9.521, 10.363], [3.261, 8.177, 12.159], [6.634, 8.382, 7.413], [8.333, 0.166, 10.077], [3.826, 2.789, 8.728], [7.386, 0.902, 14.202], [9.465, 2.589, 8.181], [0.504, 2.255, 7.717], [5.451, 2.984, 14.467], [1.193, 6.198, 9.98], [0.215, 10.23, 7.674], [7.896, 8.363, 11.284], [9.564, 5.928, 5.993], [6.868, 8.704, 14.285], [0.152, 10.073, 6.039], [1.372, 3.157, 13.958], [6.925, 2.359, 9.897], [8.408, 1.641, 5.744], [4.251, 2.934, 7.188], [5.741, 6.997, 7.415], [2.914, 9.524, 11.308], [5.97, 5.375, 7.336], [7.142, 5.053, 6.272], [7.463, 4.443, 11.238], [5.689, 0.572, 6.006], [8.088, 7.968, 6.87], [10.138, 7.206, 8.304], [0.635, 4.522, 13.439], [9.839, 7.596, 13.233], [6.465, 3.899, 10.136], [8.391, 1.663, 7.379], [3.696, 3.064, 10.309], [6.766, 9.087, 8.855], [2.854, 0.858, 6.052], [1.548, 0.157, 5.38], [4.211, 0.313, 5.336], [1.333, 0.73, 9.904], [10.315, 7.005, 9.908], [3.442, 1.665, 11.08], [5.02, 3.815, 10.832], [9.27, 10.034, 12.689], [2.559, 4.166, 10.564], [4.683, 4.481, 6.889], [9.368, 8.57, 12.032], [9.133, 9.917, 16.869], [6.143, 10.253, 11.377], [9.485, 2.447, 9.772], [3.076, 2.492, 6.127], [8.272, 1.709, 10.533], [9.218, 6.147, 10.755], [6.43, 4.784, 8.772], [10.404, 8.406, 10.763], [9.149, 4.119, 7.784], [8.563, 5.314, 12.006], [2.651, 0.53, 7.662], [3.312, 6.82, 11.262], [9.586, 7.378, 6.77], [9.504, 0.503, 5.345], [8.792, 3.213, 5.345], [6.974, 1.133, 5.155], [1.521, 0.791, 12.645], [6.045, 9.573, 6.5], [2.257, 0.534, 11.245], [5.433, 1.809, 7.043], [8.686, 4.574, 6.29], [8.48, 1.9, 12.113], [8.801, 0.912, 13.353], [2.202, 5.642, 11.088], [1.196, 0.878, 8.296], [9.736, 4.361, 12.627], [10.424, 8.464, 5.873], [8.409, 2.769, 20.236], [9.977, 2.39, 18.309], [1.3, 2.664, 20.106], [8.141, 6.823, 17.849], [10.144, 1.357, 22.03], [3.193, 4.117, 19.553], [6.259, 7.433, 18.451], [4.791, 8.302, 12.736], [4.867, 1.541, 18.218], [10.183, 3.972, 19.65], [10.124, 9.076, 19.65], [6.746, 9.027, 19.669], [6.644, 5.136, 23.418], [0.07, 4.89, 17.756], [4.895, 9.088, 23.782], [3.014, 2.634, 18.232], [4.896, 7.72, 22.312], [8.218, 5.164, 19.142], [3.14, 3.886, 21.832], [6.644, 6.604, 22.024], [10.147, 3.885, 21.835], [10.144, 5.134, 23.421], [3.142, 1.356, 22.027], [6.749, 2.216, 15.879], [4.891, 3.839, 23.783], [1.397, 9.085, 23.784], [7.746, 6.021, 13.224], [10.143, 6.604, 22.028], [4.885, 2.737, 20.132], [1.396, 3.838, 23.795], [1.393, 1.027, 23.845], [8.394, 1.031, 23.844], [4.868, 8.456, 20.277], [8.39, 6.283, 23.842], [6.651, 3.883, 21.835], [4.895, 1.029, 23.837], [2.983, 5.265, 17.769], [4.894, 2.47, 22.311], [6.651, 9.133, 21.829], [1.428, 1.278, 18.428], [1.393, 7.719, 22.309], [1.393, 6.281, 23.842], [8.395, 7.722, 22.31], [1.432, 6.58, 18.3], [1.36, 1.688, 16.329], [1.289, 10.366, 19.906], [5.185, 3.402, 17.0], [1.405, 7.86, 20.118], [10.144, 10.382, 23.415], [3.034, 9.142, 19.723], [6.295, 0.366, 19.087], [5.01, 5.202, 19.28], [3.146, 6.605, 22.028], [6.646, 10.385, 23.414], [10.146, 9.134, 21.828], [3.354, 0.175, 18.474], [6.604, 4.042, 19.704], [8.386, 7.905, 20.225], [1.393, 2.472, 22.318], [8.396, 2.474, 22.316], [3.143, 10.381, 23.414], [8.399, 3.839, 23.793], [1.405, 5.205, 19.843], [6.533, 6.316, 16.333], [3.143, 5.134, 23.419], [6.648, 1.356, 22.024], [5.41, 0.868, 16.443], [4.896, 6.281, 23.845], [8.397, 9.088, 23.785], [4.654, 6.529, 17.406], [3.143, 9.133, 21.827], [8.628, 0.013, 19.917], [1.274, 1.231, 14.481], [6.105, 6.726, 14.344], [10.439, 10.194, 17.848], [8.302, 0.847, 16.893], [1.329, 7.538, 16.135], [10.173, 3.618, 16.183], [6.891, 2.62, 18.247], [8.971, 6.692, 16.033], [1.621, 5.436, 12.574], [9.652, 9.227, 15.517], [10.178, 7.46, 15.072], [4.197, 5.536, 15.426], [5.678, 10.103, 13.397], [3.16, 7.759, 18.232], [9.924, 1.38, 14.407], [2.38, 10.234, 15.014], [4.355, 7.979, 15.812], [8.178, 3.692, 15.997], [2.681, 8.482, 15.244], [3.822, 3.597, 15.538], [0.287, 5.322, 14.834], [8.162, 8.937, 17.768], [10.106, 7.408, 18.4], [8.223, 1.392, 18.829]]}, "structure_after_r2SCAN": {"cell_angstrom": [10.5, 10.5, 29.0], "elements": "O Si Si Si O O O Si O O O O O O O Si O O Si Si O O Si O O Si O O Si O Si O Si O Si O O O Si O O O O O Si Si O O O Si O O O O Si O O Si O O O O O Si O Si O Si Si Si O O O O O Hf O Hf O O Hf Hf Hf Hf Hf O O O Hf O O O O Hf O Hf O O O O O O O O O O O O O Hf O Hf Hf O Hf Hf O O O O Hf Hf O O O Hf O O Hf O Hf Hf Hf O O O Hf O O O O Hf O O Ti Po O O O Po O O O O Ti O Po O O O O O Ti Po O O O Ti", "tags": "111010100110101011000100100011101000011111101111011010101000010100111010111121111111212121222221221212221222122122211111211122211122221122122121111111111111111111111111", "positions_angstrom": [[2.437, 8.126, 13.312], [7.179, 9.563, 10.352], [3.367, 8.196, 11.993], [6.634, 8.382, 7.413], [8.294, 0.192, 10.046], [3.826, 2.789, 8.728], [7.253, 0.93, 14.051], [9.465, 2.589, 8.181], [0.504, 2.255, 7.717], [5.382, 3.351, 14.151], [1.145, 6.23, 10.025], [0.215, 10.23, 7.674], [7.857, 8.405, 11.266], [9.564, 5.928, 5.993], [6.926, 8.653, 14.172], [0.152, 10.073, 6.039], [1.342, 3.177, 13.746], [6.855, 2.362, 9.833], [8.408, 1.641, 5.744], [4.251, 2.934, 7.188], [5.741, 6.997, 7.415], [3.053, 9.572, 11.173], [5.97, 5.375, 7.336], [7.142, 5.053, 6.272], [7.459, 4.435, 11.19], [5.689, 0.572, 6.006], [8.088, 7.968, 6.87], [10.138, 7.206, 8.304], [0.663, 4.576, 13.271], [9.883, 7.674, 13.068], [6.432, 3.899, 10.116], [8.391, 1.663, 7.379], [3.686, 3.093, 10.294], [6.766, 9.087, 8.855], [2.854, 0.858, 6.052], [1.548, 0.157, 5.38], [4.211, 0.313, 5.336], [1.334, 0.739, 9.892], [10.297, 7.061, 9.882], [3.433, 1.716, 11.097], [4.996, 3.856, 10.838], [9.236, 10.126, 12.589], [2.534, 4.192, 10.492], [4.683, 4.481, 6.889], [9.346, 8.669, 11.923], [8.98, 10.116, 16.57], [6.134, 10.308, 11.399], [9.454, 2.466, 9.768], [3.076, 2.492, 6.127], [8.206, 1.736, 10.472], [9.126, 6.232, 10.628], [6.43, 4.784, 8.772], [10.374, 8.5, 10.659], [9.149, 4.119, 7.784], [8.597, 5.322, 11.863], [2.651, 0.53, 7.662], [3.366, 6.842, 11.093], [9.586, 7.378, 6.77], [9.504, 0.503, 5.345], [8.792, 3.213, 5.345], [6.974, 1.133, 5.155], [1.507, 0.722, 12.559], [6.045, 9.573, 6.5], [2.3, 0.534, 11.182], [5.433, 1.809, 7.043], [8.686, 4.574, 6.29], [8.372, 1.989, 12.044], [8.696, 0.976, 13.246], [2.239, 5.674, 11.028], [1.196, 0.878, 8.296], [9.851, 4.404, 12.347], [10.424, 8.464, 5.873], [8.193, 2.968, 19.887], [9.8, 2.584, 18.013], [1.122, 2.883, 19.787], [7.971, 7.028, 17.588], [9.952, 1.587, 21.68], [3.01, 4.328, 19.239], [6.086, 7.678, 18.127], [4.908, 8.221, 12.547], [4.665, 1.757, 17.864], [9.993, 4.193, 19.323], [9.949, 9.283, 19.325], [6.559, 9.269, 19.336], [6.452, 5.366, 23.069], [-0.109, 5.07, 17.437], [4.703, 9.318, 23.433], [2.828, 2.849, 17.934], [4.704, 7.95, 21.963], [8.056, 5.36, 18.845], [2.948, 4.115, 21.483], [6.452, 6.833, 21.674], [9.955, 4.115, 21.486], [9.952, 5.364, 23.072], [2.95, 1.586, 21.678], [6.596, 2.461, 15.583], [4.699, 4.068, 23.433], [1.205, 9.314, 23.435], [7.868, 6.002, 13.139], [9.951, 6.834, 21.678], [4.722, 2.956, 19.772], [1.204, 4.068, 23.445], [1.201, 1.257, 23.495], [8.202, 1.261, 23.494], [4.684, 8.686, 19.926], [8.198, 6.512, 23.492], [6.459, 4.113, 21.486], [4.703, 1.259, 23.487], [2.827, 5.471, 17.469], [4.702, 2.7, 21.962], [6.459, 9.363, 21.48], [1.26, 1.487, 18.172], [1.201, 7.949, 21.96], [1.201, 6.511, 23.492], [8.203, 7.951, 21.961], [1.259, 6.768, 17.989], [1.242, 1.895, 16.095], [1.116, 10.568, 19.612], [4.972, 3.632, 16.695], [1.226, 8.067, 19.773], [9.952, 10.611, 23.066], [2.855, 9.343, 19.381], [6.132, 0.614, 18.732], [4.849, 5.434, 18.972], [2.954, 6.835, 21.678], [6.454, 10.614, 23.065], [9.954, 9.364, 21.479], [3.18, 0.392, 18.167], [6.423, 4.24, 19.361], [8.196, 8.107, 19.854], [1.201, 2.702, 21.969], [8.204, 2.704, 21.967], [2.951, 10.611, 23.064], [8.207, 4.069, 23.444], [1.22, 5.406, 19.538], [6.402, 6.295, 16.168], [2.951, 5.363, 23.07], [6.456, 1.585, 21.675], [5.198, 1.115, 16.069], [4.704, 6.511, 23.495], [8.205, 9.318, 23.436], [4.513, 6.727, 17.133], [2.951, 9.363, 21.478], [8.425, 0.209, 19.6], [1.165, 1.284, 14.322], [6.194, 6.667, 14.151], [10.273, 10.411, 17.552], [8.162, 1.054, 16.584], [1.21, 7.591, 15.877], [10.025, 3.725, 15.921], [6.73, 2.842, 17.852], [8.76, 6.831, 15.742], [1.774, 5.49, 12.562], [9.554, 9.381, 15.263], [10.063, 7.596, 14.899], [4.058, 5.81, 15.11], [5.655, 10.011, 13.394], [2.975, 7.978, 17.875], [9.81, 1.512, 14.276], [2.219, 10.315, 14.958], [4.328, 8.246, 15.576], [8.062, 3.85, 15.554], [2.617, 8.582, 15.082], [3.705, 3.866, 15.167], [0.204, 5.353, 14.64], [7.981, 9.151, 17.436], [9.941, 7.629, 18.052], [8.025, 1.585, 18.506]]}, "run_times": ["melt and quench of 2 cells with the learned potential PET-MAD, 64 runs (168 atoms): 2,137 to 4,847 s each on 4 vCPUs (AMD EPYC, Intel Xeon).", "r²SCAN relaxation, 127 runs (168 atoms): 443 to 2,405 s each on 16 vCPUs (AMD EPYC, Intel Xeon).", "HSE06 single point, 4 runs (168 atoms): 873 to 1,854 s each on 16 vCPUs (AMD EPYC, Intel Xeon)."]}